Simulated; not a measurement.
{"formula": "BaCrF5", "space_group": "C2/c", "property": "magnetic ground state among collinear orders", "method": {"name": "r²SCAN+U (U = 1 eV on Cr)", "program": "dft", "known_error": "On oxides and halides with a U in our tests, it told rightly whether a magnet has a net moment or is an antiferromagnet in 158 of 184, missed measured ordered moments by 0.3 μB on average, and gave an order to 10 of 11 that really have none. Its competing phases and elements may have used any of our builds. Put on one zero, their energies agreed within 0.13 meV per atom in nine of ten, but about one magnetic run in fifty ended in another state."}, "notes": ["The moments are spins alone, and a site's is that within a sphere whose radius is about 0.4 of its atom's shortest bond.", "In our tests on five chlorides and bromides, the gap in r²SCAN with a U was up to 1.5 eV too narrow. We have tested no fluoride, whose gap may be several eV too narrow."], "caution": "Some of these results are doubtful; see the notes after them.", "structure": {"cell": {"a": 9.517, "b": 7.082, "c": 7.863, "beta": 112.54}, "sites": [["Ba", "4e", 0, 0.4514, 0.25], ["Cr", "4a", 0, 0, 0], ["F", "4e", 0, 0.0547, 0.25], ["F", "8f", 0.0207, 0.2661, -0.0267], ["F", "8f", 0.2119, 0.0296, 0.6017]], "relaxed_in": "r²SCAN+U (U = 1 eV on Cr)", "starting_structure": "a calculated one from the Open Quantum Materials Database"}, "values": {"magnetic_order": "antiferromagnetic", "kind_of_order_is_decided_in_this_method": true, "net_moment_μB_per_formula_unit": 0.0, "site_moments_μB": {"Cr": [2.38, -2.38]}, "list_of_orders": [{"order": "spins opposed in all of the Cr–Cr pairs at 3.93 Å and all at 5.93 Å", "energy_meV_per_magnetic_atom": -3.0}, {"order": "the ground state's order (spins opposed in all of the Cr–Cr pairs at 3.93 Å and none at 5.93 Å)", "energy_meV_per_magnetic_atom": -2.9}, {"order": "spins opposed in half of the Cr–Cr pairs at 3.93 Å and all at 5.93 Å", "energy_meV_per_magnetic_atom": -1.4}, {"order": "spins opposed in half of the Cr–Cr pairs at 3.93 Å and none at 5.93 Å", "energy_meV_per_magnetic_atom": -1.4}, {"order": "parallel spins", "energy_meV_per_magnetic_atom": 0}]}, "ground_state": {"method": "r²SCAN+U", "program": "dft", "energy_above_hull_meV_per_atom": 95}, "notes_on_the_results": {"notes": ["By their coarse meshes of k-points, the list's energies can be several meV off.", "The crystal's relaxation moved far from the starting structure.", "The crystal lies 95 meV per atom above another structure of this formula, one from the Materials Project in space group P2_12_12_1.", "Spins are opposed in all of the Cr–Cr pairs at 3.93 Å. The spins form alternating (001) layers, 3.6 Å apart. The pairs that F bridges at over 140° are Cr–F–Cr at 3.93 Å (158°), all opposed.", "This is the lowest state found from 13 collinear starts. The list's distances and energies, per Cr, are from rougher runs with fewer k-points, on the structure relaxed from parallel spins. With the full k-points, and relaxed only where that promised a gain, this state lies 2.9 meV per Cr below parallel spins. Relaxing this order promised next to no gain, so its structure is the one to which the parallel start relaxed. In rougher runs, whose k-points may differ, another magnetic order lies only 2.9 meV per Cr above the one that is given, and has a gap in r²SCAN+U that is about 0.4 eV narrower. The list leaves out further states, from 0.0 up."]}}